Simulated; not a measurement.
{"formula": "KAlF4", "space_group": "P2_1/m", "property": "Seebeck coefficient against doping and temperature", "of": {"carriers": "electrons"}, "method": {"name": "Boltzmann equation at a constant relaxation time, on r²SCAN's bands with spin–orbit coupling", "program": "The DFT code and BoltzTraP2 26.3.1", "known_error": "In our only tests with gaps over 1 eV in r²SCAN, on three oxides and TiCoSb, whose gaps reach 2.2 eV, it fell short of all 14 measured coefficients, typically by a third."}, "notes": ["BoltzTraP2 interpolated the bands from 126 k-points that symmetry leaves distinct, and misses further points near the edges by about 1 meV.", "Each mass is that of one parabolic band with as many electrons and the same conductivity or Seebeck coefficient.", "The values without an axis are for grains of all orientations side by side. In so low a symmetry the axes are the conductivity's principal ones, which are found anew at each doping and temperature.", "While one sign of carrier conducts, the coefficient depends on how the relaxation time changes with energy, and not on its length. The second set of values has scattering in proportion to the density of states, which in doped crystals missed measurements by more, nearly always falling short, and sometimes had the wrong sign.", "The highest power factor is sought among the dopings of 10¹⁷ to 10²¹ per cm³ that give the coefficient the carriers' own sign, and leave the Fermi level within 0.5 eV of the gap.", "Doping only moves the Fermi level in the static crystal's bands, which is crude at 10²¹ per cm³. Phonon drag and polarons are left out, and whether the crystal can be so doped or so heated isn't calculated.", "The remaining notes are on the crystal's structure and ground state.", "The gap of a halide in r²SCAN is typically 25 to 35% too narrow, by our tests."], "caution": "Some of these results are doubtful; see the notes after them.", "values": {"net_doping_per_cm3": [1e+18, 1e+19, 1e+20, 1e+21], "seebeck_coefficient_microvolt_per_K": {"300 K": [-422, -229, -77, null], "600 K": [-511, -315, -137, null], "900 K": [-564, -367, -180, null]}, "seebeck_coefficient_with_scattering_by_density_of_states_microvolt_per_K": {"300 K": [-373, -186, -53, null], "600 K": [-464, -270, -101, null], "900 K": [-516, -320, -139, null]}, "seebeck_coefficient_by_axis_microvolt_per_K": {"best conducting": {"300 K": [-422, -229, -77, null], "600 K": [-511, -315, -137, null], "900 K": [-564, -367, -180, null]}, "second": {"300 K": [-422, -229, -77, null], "600 K": [-512, -315, -137, null], "900 K": [-564, -367, -180, null]}, "third": {"300 K": [-421, -229, -77, null], "600 K": [-511, -315, -137, null], "900 K": [-564, -367, -180, null]}}, "conductivity_over_relaxation_time_1e18_per_ohm_m_s": {"300 K": [0.049, 0.49, 4.8, null], "600 K": [0.048, 0.48, 4.7, null], "900 K": [0.047, 0.47, 4.7, null]}, "conductivity_over_relaxation_time_by_axis_1e18_per_ohm_m_s": {"best conducting": {"300 K": [0.051, 0.51, 5.0, null], "600 K": [0.05, 0.5, 4.9, null], "900 K": [0.049, 0.49, 4.8, null]}, "second": {"300 K": [0.048, 0.48, 4.7, null], "600 K": [0.048, 0.47, 4.7, null], "900 K": [0.047, 0.47, 4.6, null]}, "third": {"300 K": [0.047, 0.47, 4.6, null], "600 K": [0.046, 0.46, 4.6, null], "900 K": [0.046, 0.46, 4.5, null]}}, "fermi_level_above_the_conduction_band_bottom_eV": {"300 K": [-0.06, 0.01, 0.13, null], "600 K": [-0.18, -0.05, 0.12, null], "900 K": [-0.31, -0.13, 0.09, null]}, "conductivity_mass_in_electron_masses": {"300 K": [0.58, 0.58, 0.59, null], "600 K": [0.59, 0.59, 0.6, null], "900 K": [0.6, 0.6, 0.61, null]}, "seebeck_mass_in_electron_masses": {"300 K": [0.57, 0.57, 0.58, null], "600 K": [0.57, 0.57, 0.58, null], "900 K": [0.58, 0.58, 0.58, null]}, "highest_power_factor_over_relaxation_time_1e10_W_per_m_K2_s": {"300 K": 3.2, "600 K": 8.8, "900 K": 16}, "doping_at_that_power_factor_per_cm3": {"300 K": 4e+19, "600 K": 1e+20, "900 K": 2e+20}, "seebeck_coefficient_at_that_power_factor_microvolt_per_K": {"300 K": -131, "600 K": -132, "900 K": -132}, "gap_of_these_bands_eV": 8.02}, "structure": {"cell": {"a": 6.411, "b": 7.239, "c": 7.344, "beta": 106.63}, "sites": [["K", "2e", 0.4458, 0.25, 0.3619], ["K", "2e", 0.4629, 0.25, 0.8643], ["Al", "2a", 0, 0, 0], ["Al", "2c", 0, 0, 0.5], ["F", "2e", 0.9471, 0.25, 0.9624], ["F", "2e", 0.9549, 0.25, 0.5138], ["F", "4f", 0.0052, 0.0266, 0.2513], ["F", "4f", 0.2841, 0.0333, 0.5768], ["F", "4f", 0.2822, 0.039, 0.064]], "relaxed_in": "r²SCAN", "starting_structure": "a measured one from the Crystallography Open Database"}, "ground_state": {"method": "r²SCAN", "program": "dft", "energy_above_hull_meV_per_atom": 0, "magnetic_order": "none"}, "notes_on_the_results": {"notes": ["The bands have a gap of 8.02 eV, against a gap of 8.02 eV without spin–orbit coupling.", "Within 0.3 eV of their bottom, the conduction bands have minima at Γ (one valley).", "A null Seebeck coefficient at one doping is where the Fermi level would lie over 0.5 eV beyond the gap, which wasn't calculated."]}, "run_times": {"this_property": ["r²SCAN+SOC single point with band energies, 3 runs (24 atoms, 30 k-points): from 25 s (bands at 74 k-points) to 54 s (bands at 40 k-points) on 16 vCPUs, summing to 2.0 min.", "BoltzTraP2, band interpolation and Boltzmann transport (24 atoms, 23 bands, 126 irreducible k-points): 6 s on 4 vCPUs (AMD EPYC).", "BoltzTraP2, band interpolation and search for valleys (24 atoms, 23 bands, 126 irreducible k-points): 3 s on 4 vCPUs (AMD EPYC).", "Together these used 33 vCPU-minutes."]}}